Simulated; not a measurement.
{"formula": "CsK2OI", "space_group": "P4/mmm", "property": "spin–orbit splittings at the band edges", "method": {"name": "r²SCAN with spin–orbit coupling", "program": "dft", "known_error": "In our tests on 11 semiconductors with no atom heavier than tellurium, r²SCAN's split-off energies were typically 5% under the measured ones (in Carrier and Wei, arXiv:cond-mat/0403409), while its gaps are usually too narrow, and its spin splittings have had only one test against measurement (Sakano et al., arXiv:1205.3005)."}, "notes": ["The bands, and so the gap, were made self-consistent with spin–orbit coupling, with no atom moved.", "The crystal has an inversion, which with time reversal keeps every level twofold, so no band's spins are split."], "caution": "The crystal's structure or ground state is in some doubt; see the notes after the results.", "structure": {"cell": {"a": 5.35, "c": 5.738}, "sites": [["Cs", "1a", 0, 0, 0], ["K", "2e", 0, 0.5, 0.5], ["O", "1b", 0, 0, 0.5], ["I", "1c", 0.5, 0.5, 0]], "relaxed_in": "r²SCAN+rVV10", "starting_structure": "a calculated one from the Alexandria database"}, "values": {"r²SCAN_gap_without_the_coupling_eV": 0.93, "r²SCAN_gap_with_the_coupling_eV": 0.94, "valence_top_at": "Γ", "conduction_bottom_at": "Γ", "valence_spin_splitting_meV": 0, "valence_spin_splitting_coefficient_α_eV_Å": 0, "conduction_spin_splitting_meV": 0, "conduction_spin_splitting_coefficient_α_eV_Å": 0}, "ground_state": {"method": "r²SCAN+rVV10", "program": "dft", "energy_above_hull_meV_per_atom": 55, "magnetic_order": "none"}, "notes_on_the_results": {"notes": ["Without the coupling, neither edge is a threefold level that lies clear of the other bands, so no split-off energy is given.", "The remaining notes are on the crystal's structure and ground state.", "At its size, the gap in r²SCAN+rVV10 is typically 20 to 40% too narrow, by our tests, and can be under half the real one."]}, "run_times": {"this_property": ["r²SCAN single point, 2 runs (5 atoms): 3 s (54 k-points) and 9 s (250 k-points) on 4 vCPUs (Intel Xeon).", "r²SCAN single point with band energies, 2 runs (5 atoms, 128 k-points): 11 s (bands at 3 k-points) and 13 s (bands at 98 k-points) on 4 vCPUs (Intel Xeon).", "r²SCAN+SOC single point with band energies (5 atoms, 5×5×5 k-mesh, with a search for the band edges over many further k-points): 9 s on 16 vCPUs (Intel Xeon).", "Together these used 4.8 vCPU-minutes."]}}